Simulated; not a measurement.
{"formula": "ZnIn2S4", "space_group": "P-3m1", "property": "band gap", "method": {"name": "HSE06, without phonons or spin–orbit coupling, but for the values that name the coupling", "program": "dft", "known_error": "In our tests on 150 semiconductors to which it gave 1 to 4 eV, HSE06 missed the measured gap by 0.3 eV on average, and was up to about 1 eV too narrow in ionic ones."}, "notes": ["HSE06's band edges were sought on its k-mesh, at points where the ground state's bands lie at or near their edges, and where its own levels pointed to a narrower gap. So a place that symmetry doesn't fix is usually taken from those bands, and is only rough.", "Coordinates of k are in the reciprocal axes of the conventional cell."], "caution": "The crystal's structure or ground state is in some doubt; see the notes after the results.", "structure": {"cell": {"a": 3.883, "c": 24.777}, "sites": [["Zn", "2d", "1/3", "2/3", 0.0421], ["In", "2c", 0, 0, 0.2316], ["In", "2d", "1/3", "2/3", 0.6068], ["S", "2d", "1/3", "2/3", 0.1836], ["S", "2d", "1/3", "2/3", 0.4388], ["S", "2d", "1/3", "2/3", 0.703], ["S", "2d", "1/3", "2/3", 0.9384]], "relaxed_in": "r²SCAN+rVV10", "starting_structure": "a calculated one from the Materials Project"}, "values": {"band_gap_eV": 1.0, "gap_type": "indirect", "valence_top_at": "near k = (0.09, 0.09, 0)", "conduction_bottom_at": "Γ", "least_direct_gap_eV": 1.05, "least_direct_gap_at": "Γ", "band_gap_with_spin_orbit_eV": 1.01}, "measured": ["Measured on ZnIn2S4 (phase not stated): band gap 2.4 eV.", "Measured on ZnIn2S4 (hexagonal, P63mc): band gap 2.5 eV (powder, 300 K, UV-Vis diffuse reflectance).", "Measured on ZnIn2S4 (hexagonal layered, P63mc): band gap 2.29 eV (powder, UV-Vis diffuse reflectance).", "Measured on ZnIn2S4 (phase not stated): band gap 2.6 eV (single crystal, photoelectric measurements).", "Measured on ZnIn2S4 (hexagonal, P63mc): optical gap 2.44 eV (powder, hydrothermal flower-like particles about 1 um across, approximate value, UV-vis diffuse reflectance)."], "ground_state": {"method": "r²SCAN+rVV10", "program": "dft", "energy_above_hull_meV_per_atom": 83, "band_gap_eV": 0.51, "magnetic_order": "none"}, "notes_on_the_results": {"notes": ["At their nearest, the two edges' k-points lie 0.29 Å⁻¹ apart.", "The gap with spin–orbit coupling is HSE06's, plus the 0.01 eV that the coupling adds to the gap in r²SCAN on this structure.", "The remaining notes are on the crystal's structure and ground state.", "The crystal's relaxation moved far from the starting structure.", "The crystal lies 83 meV per atom above another structure of this formula, one from the Materials Project in space group Fd-3m."]}, "run_times": {"this_property": ["HSE06 single point with band energies (14 atoms, 98 k-points, bands at 1 k-point): 47 s on 16 vCPUs (AMD EPYC).", "r²SCAN single point, 2 runs (14 atoms): 8 s (36 k-points) and 15 s (144 k-points) on 4 vCPUs (AMD EPYC).", "r²SCAN single point with band energies (14 atoms, 144 k-points, bands at 72 k-points): 12 s on 16 vCPUs (AMD EPYC).", "r²SCAN single point with band energies (14 atoms, 144 k-points, bands at 18 k-points): 17 s on 4 vCPUs (AMD EPYC).", "r²SCAN+SOC single point with band energies (14 atoms, 98 k-points, with a search for the band edges over many further k-points): 19 s on 16 vCPUs (AMD EPYC).", "Together these used 23 vCPU-minutes.", "Of these, the runs added for a study of the band edges with spin–orbit coupling (methods run: r²SCAN, r²SCAN+SOC) used 11 vCPU-minutes.", "A calculation may also rest on runs that weren't added for it."]}}